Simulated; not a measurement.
{"formula": "RhPt", "space_group": "Pmmn", "property": "magnetic ground state among collinear orders", "method": {"name": "r²SCAN", "program": "dft", "known_error": "On metals with no moment on V to Ni or in an f shell in our tests, it told rightly whether a magnet has a net moment or is an antiferromagnet in 4 of 7, gave moments to 7 of 18 that have no magnetic order, and made weak magnets' moments several times too large. Its competing phases and elements may have used any of our builds. Put on one zero, their energies agreed within 0.13 meV per atom in nine of ten, but about one magnetic run in fifty ended in another state."}, "notes": ["The moments are spins alone, and a site's is that within a sphere whose radius is about 0.4 of its atom's shortest bond.", "The values with spin–orbit coupling rest on a further run, with no atom moved and the spins started along c. All the others leave it out.", "The polarisation is averaged over about 0.1 eV."], "caution": "Some of these results are doubtful; see the notes after them.", "values": {"magnetic_order": "ferromagnetic", "kind_of_order_is_decided_in_this_method": false, "net_moment_μB_per_formula_unit": 0.23, "magnetisation_T": 0.093, "site_moments_μB": {"Rh": 0.18, "Pt": 0.06}, "spin_polarisation_at_fermi_level_percent": 18, "with_spin_orbit": {"sizes_of_spin_moments_μB": {"Rh": 0.0}, "net_spin_moment_μB_per_formula_unit": 0.0}, "without_it_on_the_same_k_points": {"sizes_of_spin_moments_μB": {"Rh": 0.19}, "net_spin_moment_μB_per_formula_unit": 0.24}, "list_of_orders": [{"order": "parallel spins", "energy_meV_per_magnetic_atom": 0}, {"order": "no moments", "energy_meV_per_magnetic_atom": 0.7}]}, "structure": {"origin_choice": 2, "cell": {"a": 2.736, "b": 3.865, "c": 5.489}, "sites": [["Rh", "2a", 0.25, 0.25, 0.1195], ["Pt", "2a", 0.25, 0.25, 0.63]], "relaxed_in": "r²SCAN", "starting_structure": "a calculated one from the Alexandria database"}, "ground_state": {"method": "r²SCAN", "program": "dft", "energy_above_hull_meV_per_atom": 11}, "notes_on_the_results": {"notes": ["By their coarse meshes of k-points, the list's energies can be several meV off.", "The crystal lies 11 meV per atom above another structure of this formula, one from Alexandria in space group I4_1/amd.", "The magnetic order is undecided, since the lowest states are too close to rank with confidence. The values are for one of them. DFT often gives a metal weak moments that the real one lacks, so this one's may not be real.", "This is the lowest state found from 11 collinear starts. The list's distances and energies, per Rh, are from rougher runs with fewer k-points, on the structure relaxed from parallel spins. With the two compared states relaxed and with the full k-points, the best other state lies 0.3 meV per Rh higher.", "Its states at the Fermi level have no value with spin–orbit coupling, since the ground state and the further runs with it and without it don't all have the same net moment, which may or may not be the coupling's doing.", "The moments vanish in a run with spin–orbit coupling, so the magnetic order that is given may exist only without it."]}}